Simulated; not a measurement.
{"property": "local vibrational modes of a defect", "host": "germanium", "formula": "Ge", "defect": "Bi on a site of Ge paired with an interstitial H", "symbol": "Bi_Ge–H_i", "charge": "0", "space_group_of_the_host": "Fd-3m", "series": ["Local modes of an interstitial H paired with another defect, in germanium", "Local modes of Bi_Ge–H_i in germanium, by charge", "Local modes of Bi_Ge–H_i(0) across hosts"], "method": "Every value is calculated by DFT, and not measured, in the plane-wave PAW program VASP 6.6.1, and is in the meta-GGA r²SCAN unless it's under another method's name. The cell has 64 sites, on the measured lattice (at 298 K, doi:10.1107/S0021889875010965), with a shifted 2×2×2 k-mesh, a cutoff of 500 eV and the PAW files Bi_d_GW, Ge_d and H_GW. Each run began with a rough one in PBEsol. The form and spin that it starts from were the lowest at this charge in HSE06, in a search of many sites, shapes and spins in our DFT code, on an earlier build, in which this charge is stable for some Fermi levels. That leaves out states whose carrier spreads into the host's bands. Such a search misses a lower form in about 4% of cases. r²SCAN relaxed that start, and moved the light atom (H#1) by ±0.02 Å along three axes. The other force constants began as the perfect supercell's in r²SCAN, with guessed springs for new bonds. Those that a local mode needs were then calculated, by further moves along it, until at least 95% of it lay along calculated moves. That analysis is by our own code. To compare methods, r²SCAN, the screened hybrid HSE06 and the GGAs PBEsol and RPBE were each set to relax the defect in a cell of 64 sites with one k-point, and to move it there along the highest of those modes, up to three (only the highest of a degenerate set), allowing for a small change in their shape. All keep that one lattice. Each method's own would change its values. A stretch's anharmonic levels solve Schrödinger's equation on r²SCAN's curve along that mode alone. That leaves out its coupling to bends, rotation and the neighbours' own motion, which matters most for H between two atoms or in a strong hydrogen bond. There is no dispersion term, spin–orbit coupling, temperature or zero-point expansion of the lattice.", "lab_check": "For modes of H, r²SCAN passed a check against 43 measured lines, mostly stretches, in Si, Ge, III–V and II–VI compounds and oxides. Taking the anharmonic fundamental where one is given, it was 3.3% off on average and 12% at worst, and its changes between defects in one host were 15% off, with the right sign in all 61 that were over 3%. Ten of those stretches have only a harmonic value, which was 5% too high on average. With the same anharmonic shifts, HSE06 was about 4% off (mostly too high), PBEsol 6% (mostly too low) and RPBE 3%. Over both H and heavier atoms, 45 isotope shifts were 4.6% off. Most of the measured lines were read in abstracts, reviews and tables, and no mode in a gap of the host's bands was among them.", "known_error": "No larger cell was tried in this host. In silicon, a cell of this size with this k-mesh mostly gave wavenumbers up to 3% lower than one of 216 sites, and another structure for H beside Pt or Ag. Harder PAW files at 950 eV changed 115 defects' modes by 0.5% on average and 7% at most. Moving every atom changed three defects' by at most 0.2%. A mode near a band's edge can count as local in one cell and not in another, and one can be missed if it's weakly localised, above all in a gap, or if it lies mostly on a displaced neighbour. Under 1,000 cm⁻¹ HSE06's values, which come from its forces, are now and then rough. ", "definitions": "A local mode here lies outside the perfect crystal's phonon bands (over 1% above their top, or in a gap and 2.5% clear of them), and has at least 30% of its kinetic energy on the light atoms and their neighbours. The defect's other atoms may have modes of their own, which are given apart, and only where they were calculated and lie over 2% above the bands. The point group is that of the atoms within about 3 Å of the defect, to 0.05 Å. Modes that it makes degenerate are given as one, at their mean, since the cell's shape and its k-points can split them, and can lower the point group too. Wavenumbers are harmonic unless they're called anharmonic, and are for each element's commonest isotope. Whether a mode shows in infrared absorption or Raman scattering isn't calculated. A light atom's force constants and own wavenumbers are with every other atom held, along its three principal axes, and aren't lines of a spectrum. Its quartiles are those of the wavenumbers among which its kinetic energy along that axis is shared once all atoms move. Inside the host's bands these are rough, since they rest mostly on the perfect crystal's force constants, and are no sharp lines. A small v is a vacancy.", "notes": ["A light atom's bond is 0.6% off that of the search, whose cell had 216 sites, so this cell may be too small for it."], "structure_in_r²SCAN": {"shape": "One H lies between the sites, with 1 Ge at 1.58 Å. One Bi lies 0.32 Å from a 4-fold site of Ge, with 4 Ge at 2.69 to 3.00 Å. Those two atoms are 4.59 Å apart.", "point_group": "C3v", "atoms_Å": {"H#1": "0.000 0.000 0.000", "Ge#2": "0.913 0.914 -0.914", "Bi#3": "2.647 2.648 -2.648"}, "largest_force_left_eV/Å": 0.006}, "electrons_in_r²SCAN": {"net_spin_μB": 0, "least_gap_within_one_spin_at_the_k_point_eV": 0.89, "energies_of_other_net_spins_above_it_unrelaxed_with_64_sites_and_one_k_point_eV": {"2 μB": 0.89}}, "top_of_the_host's_phonon_bands_in_r²SCAN": "297 cm⁻¹, from the force constants of a perfect cell of 216 sites.", "local_modes": [{"r²SCAN_wavenumber_cm⁻¹": 1818, "degeneracy": 1, "lies": "512% above the host's phonon bands", "motion": "It mainly stretches Ge#2–H#1.", "shares_of_its_kinetic_energy": {"H#1": 0.99}, "moves_for_a_longest_of_1": {"H#1": "-0.58 -0.58 0.58"}, "changes_of_bonds_with_those_moves": {"H#1–Ge#2": 1.01}, "direction_of_H#1's_move": "0° from a ⟨111⟩ direction", "isotopes_in_r²SCAN": [{"change": "D in place of H at H#1", "wavenumber_cm⁻¹": 1292, "shift_cm⁻¹": -525.5, "ratio_of_H's_to_D's": 1.407}], "anharmonic_in_r²SCAN": {"fundamental_cm⁻¹": 1726, "change_from_the_harmonic_%": -5.0, "first_overtone_cm⁻¹": 3365, "fundamental_with_D_cm⁻¹": 1245, "ratio_of_H's_to_D's": 1.386, "change_in_Ge#2–H#1_in_Å_and_energy_in_eV": ["-0.348 1.319", "-0.174 0.244", "0.000 0.000", "0.174 0.138", "0.348 0.425", "0.521 0.754"]}, "by_method_with_64_sites_and_one_k_point_cm⁻¹": {"r²SCAN": 1816, "HSE06": 1790, "PBEsol": 1674, "RPBE": 1713}, "methods'_range_as_%_of_their_mean": 8.1}, {"r²SCAN_wavenumber_cm⁻¹": 744, "degeneracy": 2, "split_in_this_cell_into_cm⁻¹": [745, 744], "lies": "151% above the host's phonon bands", "motion": "H#1 moves across its bond to Ge#2: a bend, or wag.", "shares_of_its_kinetic_energy": {"H#1": 0.99}, "isotopes_in_r²SCAN": [{"change": "D in place of H at H#1", "wavenumber_cm⁻¹": 528, "shift_cm⁻¹": -216.4, "ratio_of_H's_to_D's": 1.41}], "by_method_with_64_sites_and_one_k_point_cm⁻¹": {"r²SCAN": 753, "HSE06": 764, "PBEsol": 689, "RPBE": 712}, "methods'_range_as_%_of_their_mean": 10.4}], "light_atoms_in_r²SCAN": [{"atom": "H#1", "neighbours_Å": {"Ge#2": 1.582}, "principal_axes": [{"axis": "-0.58 -0.58 0.58", "force_constant_eV/Å²": 12.1, "own_wavenumber_cm⁻¹": 1809, "quartiles_cm⁻¹": [1820, 1820, 1820]}, {"axis": "-0.81 0.48 -0.34", "force_constant_eV/Å²": 2.05, "own_wavenumber_cm⁻¹": 743, "quartiles_cm⁻¹": [750, 750, 750]}, {"axis": "0.08 0.66 0.74", "force_constant_eV/Å²": 2.04, "own_wavenumber_cm⁻¹": 742, "quartiles_cm⁻¹": [740, 740, 740]}], "harmonic_zero_point_energy_saved_by_D_meV": 60}], "bonds_by_method_with_64_sites_and_one_k_point_Å": {"H#1–Ge#2": {"r²SCAN": 1.577, "HSE06": 1.585, "PBEsol": 1.604, "RPBE": 1.596}}, "host_crystal": {"primitive_cell_Å": ["0.0000 2.8289 -2.8289", "-2.8285 -2.8288 0.0000", "0.0000 2.8289 2.8289"], "supercell_matrices": {"64 sites": [[2, 4, 2], [2, 0, 2], [2, 0, -2]]}}, "run_times": ["r²SCAN relaxation, force constants and local modes, in VASP, in the small cell, on a 2×2×2 k-mesh (65 atoms): 4,527 s on 32 vCPUs (AMD EPYC).", "r²SCAN relaxation and displacements, in VASP, in the small cell (65 atoms): 1,527 s on 16 vCPUs (AMD EPYC).", "HSE06 relaxation and displacements, in VASP, in the small cell (65 atoms): 3,831 s on 32 vCPUs (AMD EPYC).", "PBEsol relaxation and displacements, in VASP, in the small cell (65 atoms): 955 s on 16 vCPUs (AMD EPYC).", "RPBE relaxation and displacements, in VASP, in the small cell (65 atoms): 604 s on 16 vCPUs (Intel Xeon).", "r²SCAN single point at another spin, in VASP, in the small cell (65 atoms): 214 s on 32 vCPUs (AMD EPYC)."]}